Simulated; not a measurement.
{"formula": "CsK2InBr4", "space_group": "P2/m", "property": "band gap", "method": {"name": "HSE06, without phonons or spin–orbit coupling, but for the values that name the coupling", "program": "dft", "known_error": "In our tests on 31 oxides and halides of Zn, Cd, Ga, In, Ge, Sn or Sb, HSE06's gap was nearly always narrower than the measured one, by 0.55 eV on average."}, "notes": ["Coordinates of k are in the reciprocal axes of the conventional cell."], "structure": {"cell": {"a": 8.16, "b": 4.717, "c": 8.346, "beta": 109.01}, "sites": [["Cs", "1a", 0, 0, 0], ["K", "1f", 0, 0.5, 0.5], ["K", "1g", 0.5, 0, 0.5], ["In", "1e", 0.5, 0.5, 0], ["Br", "2m", 0.2577, 0, 0.7377], ["Br", "2n", 0.2697, 0.5, 0.2711]], "relaxed_in": "r²SCAN+rVV10", "starting_structure": "a calculated one from the Alexandria database"}, "values": {"band_gap_eV": 3.94, "gap_type": "indirect", "valence_top_at": "zone-boundary point k = (0, 0, 0.5)", "conduction_bottom_at": "zone-boundary point k = (0.5, 0, 0)", "least_direct_gap_eV": 4.05, "least_direct_gap_at": "zone-boundary point k = (0.5, 0, 0)", "band_gap_with_spin_orbit_eV": 3.9}, "ground_state": {"method": "r²SCAN+rVV10", "program": "dft", "energy_above_hull_meV_per_atom": 53, "band_gap_eV": 3.4, "magnetic_order": "none"}, "notes_on_the_results": {"notes": ["The gap with spin–orbit coupling is HSE06's, less the 0.04 eV that the coupling takes from the gap in r²SCAN on this structure."]}, "run_times": {"this_property": ["HSE06 single point with band energies (8 atoms, 16 k-points, bands at 3 k-points): 10 s on 16 vCPUs (Intel Xeon).", "r²SCAN single point, 2 runs (8 atoms): 11 s (32 k-points) and 16 s (120 k-points) on 4 vCPUs (Intel Xeon).", "r²SCAN single point with band energies (8 atoms, 32 k-points, bands at 90 k-points): 12 s on 16 vCPUs (Intel Xeon).", "r²SCAN single point with band energies (8 atoms, 32 k-points, bands at 46 k-points): 16 s on 4 vCPUs (Intel Xeon).", "r²SCAN+SOC single point with band energies (8 atoms, 32 k-points, with a search for the band edges over many further k-points): 9 s on 16 vCPUs (Intel Xeon).", "Together these used 11 vCPU-minutes.", "Of these, the runs added for a study of the band edges with spin–orbit coupling (methods run: r²SCAN, r²SCAN+SOC) used 8.5 vCPU-minutes.", "A calculation may also rest on runs that weren't added for it."]}}